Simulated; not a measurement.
{"formula": "Ba8MgAu4", "space_group": "C2/m", "property": "relaxed structure and formation energy", "method": {"name": "r²SCAN", "program": "dft", "known_error": "On alloys and other crystals with few anions or none in our tests, it missed measured formation enthalpies by 0.05 eV per atom and volumes by 1.5% on average. Its competing phases and elements may have used any of our builds. Put on one zero, their energies agreed within 0.13 meV per atom in nine of ten, but about one magnetic run in fifty ended in another state."}, "notes": ["A learned potential took the relaxation's first steps, and DFT finished it. No distortion of lower symmetry was looked for, except any that an order of spins or orbitals brings, so the crystal may be unstable against one.", "In our tests the cohesive energies of 22 transition metals missed by 0.4 eV per atom on average, and a compound carries its elements' errors in proportion.", "The states at the Fermi level are averaged over about 0.1 eV.", "A label such as Ba1 counts that element's sites, in the structure's order.", "The formation energy is relative to bcc Ba, hcp Mg and fcc Au."], "values": {"formation_energy_eV_per_atom": -0.485, "cohesive_energy_eV_per_atom": 2.92, "band_gap_eV": 0.0, "states_at_fermi_level_per_eV_per_atom": 0.82, "unenhanced_sommerfeld_coefficient_mJ_per_K2_per_mol_of_atoms": 1.93, "density_g_per_cm3": 5.53, "volume_Å3_per_atom": 44.11, "magnetic_order": "ferrimagnetic", "kind_of_order_is_decided_in_this_method": false, "net_moment_μB_per_formula_unit": 0.42, "dimensions_of_bonding": 3, "is_polar": false, "nearest_neighbours_Å": {"Au–Au": 3.16, "Ba–Au": 3.25, "Ba–Mg": 3.89}, "neighbours": {"Ba1": "3 Au (2 at 3.25 and 1 at 3.61 Å) and 7 Ba at 4.31 to 4.54 Å", "Ba2": "4 Au (1 at 3.33, 2 at 3.35 and 1 at 3.53 Å) and 2 Ba at 4.22 Å", "Ba3": "3 Au (1 at 3.30 and 2 at 3.32 Å) and 2 Mg at 4.07 Å", "Ba4": "3 Au (2 at 3.33 and 1 at 3.49 Å), 2 Mg at 3.89 Å and 7 Ba at 4.22 to 4.49 Å", "Mg": "8 Ba (4 at 3.89 and 4 at 4.07 Å) [cube]", "Au1": "2 Au at 3.16 Å and 7 Ba at 3.33 to 3.61 Å", "Au2": "6 Ba at 3.25 to 3.33 Å [octahedron, angles 85 to 96°]"}, "energy_above_hull_meV_per_atom": null}, "structure": {"cell": {"a": 20.673, "b": 4.846, "c": 15.195, "beta": 131.11}, "sites": [["Ba", "4i", 0.0397, 0, 0.6907], ["Ba", "4i", 0.3227, 0, 0.3958], ["Ba", "4i", 0.3241, 0, 0.9606], ["Ba", "4i", 0.3913, 0, 0.7366], ["Mg", "2a", 0, 0, 0], ["Au", "4i", 0.1868, 0, 0.4604], ["Au", "4i", 0.3217, 0, 0.176]], "relaxed_in": "r²SCAN", "before_relaxation": {"source": "a calculated one from the Alexandria database", "space_group": "C2/m", "cell": {"a": 20.828, "b": 4.872, "c": 15.28, "beta": 131.45}, "sites": [["Ba", "4i", 0.0382, 0, 0.688], ["Ba", "4i", 0.3222, 0, 0.3949], ["Ba", "4i", 0.3245, 0, 0.9615], ["Ba", "4i", 0.3937, 0, 0.7397], ["Mg", "2a", 0, 0, 0], ["Au", "4i", 0.1868, 0, 0.4605], ["Au", "4i", 0.322, 0, 0.1766]]}}, "notes_on_the_results": {"notes": ["The energy above the hull has no value, since the competing phases weren't searched for spins that no one atom holds, which could lower them too. Nor were the elements, so the formation energy may be too low. The crystal's state without spin lies at least 49 meV per atom above the hull, by our list of measured and predicted phases in the same method, and perhaps much more.", "The magnetic order is undecided, since the lowest states are too close to rank with confidence. The spin density's absolute value adds up to 2.49 μB per formula unit, and the moments within atomic spheres, without their signs, to 0.12. Before it's relaxed, this state lies 3.8 meV per atom below the one without spin, and 3.8 on a finer k-mesh. Another pattern of the spins is too close in energy to rank, so the pattern is in doubt, and with it the bands near the Fermi level. DFT often gives a metal weak moments that the real one lacks, so this one's may not be real.", "Its bands and formation energy have no values with spin–orbit coupling, since the run with it ended with other moments than the run without, which may or may not be the coupling's doing. Those runs have no gap, with the coupling or without it."]}, "run_times": {"relaxation_and_ground_state": ["The learned potential PET-MAD, first guess at the structure, which DFT may not use (13 atoms): 14 s on 4 vCPUs (AMD EPYC).", "r²SCAN single point (13 atoms, 20 k-points, spin-polarised): 64 s on 4 vCPUs (AMD EPYC).", "r²SCAN single point, 3 runs (13 atoms, 81 k-points, light settings): from 7 s to 37 s (spin-polarised) on 16 vCPUs (AMD EPYC), summing to 74 s.", "r²SCAN relaxation, 2 runs (13 atoms): 26 s (160 k-points, 4 steps) and 82 s (81 k-points, spin-polarised, 6 steps) on 16 vCPUs (AMD EPYC).", "r²SCAN single point, 21 runs: from 17 s (13 atoms, 40 k-points, light settings) to 14 min (26 atoms, 20 k-points, spin-polarised, light settings) on 4 vCPUs (Intel Xeon), summing to 93 min.", "r²SCAN single point, 2 runs (spin-polarised): 4.5 min (26 atoms, 96 k-points) and 8.7 min (13 atoms, 450 k-points) on 16 vCPUs (Intel Xeon).", "r²SCAN relaxation (13 atoms, 192 k-points, spin-polarised, 4 steps): 5.0 min on 16 vCPUs (Intel Xeon).", "r²SCAN single point with band energies (13 atoms, 192 k-points, bands at 147 k-points, spin-polarised): 4.2 min on 16 vCPUs (Intel Xeon).", "r²SCAN single point with density of states (13 atoms, 40 k-points, 320-point k-mesh for the density of states, spin-polarised): 4.1 min on 4 vCPUs (Intel Xeon).", "r²SCAN+SOC single point with density of states (13 atoms, 40 k-points, 320-point k-mesh for the density of states): 43 min on 16 vCPUs (Intel Xeon).", "Together these used 25 vCPU-hours."]}}